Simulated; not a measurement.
{"formula": "W0.5Fe0.5", "space_group": "Im-3m", "property": "random alloy", "of": {"alloy": "W1-xFex", "x": 0.5}, "method": {"name": "r²SCAN on a special quasirandom cell of 60 atoms, at 0 K and without the entropy of mixing", "program": "The DFT code, and icet 4.0 for the arrangement", "known_error": "In our tests on six alloys of two metals, the mixing energy missed the measured or fitted one by 17 meV per atom on average, and by 48 in Cu–Au; but only one of those (Fe–V) had Cr, Fe or Co, and in other tests the formation energies of several compounds of these metals were 100 to 200 meV per atom off."}, "notes": ["The cell's spins were started in the ferromagnetic order that was found for Fe. No other start was tried, so a lower state may exist, and a real alloy's spins may be disordered. The mixing energy is taken from each end member's own lowest state, which for W has no moments.", "In our tests on metals, r²SCAN made strong magnets' moments 14% too large on average, and gave moments to many that have no magnetic order, which can also shift a mixing energy.", "Spin–orbit coupling is left out, though it is strong on W, and can change or remove the moments, and with them the order and any gap.", "The distances are means over each shared site's 8 nearest atoms.", "The formation energy is relative to bcc W and ferromagnetic bcc Fe.", "Our list of phases has no other structure of this formula, so none was compared.", "r²SCAN puts the magnetic metals Cr, Fe and Co too low in energy beside many of their compounds, so one that has been made can seem unstable, most of all where that element is among its competing phases. In our tests, the formation energies of CoSb, Co₂P, Zr₂Co, HfCo₂, FeGe, FeSi and Cr₃Si lay about 0.1 to 0.2 eV per atom above measured ones, but those of Pt's alloys with Cr or Fe (CrPt₃, FePt, FePt₃ and Fe₃Pt) lay about as far below."], "structure": {"cell": {"a": 3.029}, "sites": [[{"W": 0.5, "Fe": 0.5}, "2a", 0, 0, 0]], "relaxed_in": "r²SCAN", "starting_structure": "one between the relaxed W and Fe, both begun in the structure of W, which is a measured one from the Crystallography Open Database"}, "values": {"mixing_energy_meV_per_atom": 190.7, "interaction_parameter_eV_per_shared_site": 0.763, "formation_energy_eV_per_atom": 0.191, "net_spin_moment_μB_per_atom": 1.14, "mean_sizes_of_spin_moments_in_atomic_spheres_μB": {"W": 0.11, "Fe": 2.58}, "density_g_per_cm3": 14.32, "volume_Å3_per_atom": 13.9, "volume_above_vegards_law_percent": 1.2, "mean_nearest_neighbour_distances_Å": {"W–W": 2.66, "W–Fe": 2.63, "Fe–Fe": 2.58}}, "ground_state": {"method": "r²SCAN", "program": "dft", "energy_above_hull_meV_per_atom": 191}, "notes_on_the_results": {"notes": ["The mixing energy takes the end members on their usual meshes, and would be 189.9 meV per atom with them on the cell's own k-points. In our tests on small cells of metals, the k-points left errors of up to 4 meV per atom in the mixing energy.", "Of its spins, 4 of the 4 on W ended against the net moment, and none had turned over.", "The structure is the supercell's average, in W's symmetry, and the atoms lie up to 0.11 Å from its sites. A learned potential took the relaxation's first steps, and DFT finished it."]}, "run_times": {"this_property": ["r²SCAN single point, 20 runs: from 1 s (1 atom, 9×9×9 k-mesh, spin-polarised) to 64 s (1 atom, 7,500 k-points, spin-polarised) on 4 vCPUs, summing to 2.8 min.", "r²SCAN single point (60 atoms, 5×5×5 k-mesh, spin-polarised): 16 min on 32 vCPUs (AMD EPYC).", "r²SCAN relaxation, 6 runs (1 atom): from 4 s (18×18×18 k-mesh, 4 steps) to 25 s (16,384 k-points, spin-polarised, 4 steps) on 4 vCPUs, summing to 81 s.", "r²SCAN relaxation, 6 runs (spin-polarised): from 33 s (2 atoms, 3,872 k-points, 14 steps) to 4.0 h (60 atoms, 60 k-points, 6 steps) on 16 vCPUs, summing to 4.1 h.", "r²SCAN single point with band energies, 2 runs (1 atom): 2 s (14×14×14 k-mesh, bands at 413 k-points) and 13 s (16,384 k-points, bands at 514 k-points, spin-polarised) on 4 vCPUs.", "r²SCAN single point with density of states (1 atom, 21×21×21 k-mesh): 2 s on 4 vCPUs (Intel Xeon 6975P-C).", "r²SCAN+SOC single point with density of states (1 atom, 21×21×21 k-mesh): 7 s on 4 vCPUs (AMD EPYC 9R45).", "The learned potential PET-OMat, first guess at the structure, which DFT may not use (1 atom): 9 s on 4 vCPUs (AMD EPYC).", "The learned potential PET-OMat, relaxations of the shaken end members, with the choice of their supercell (60 atoms): 32 s on 4 vCPUs (AMD EPYC).", "icet and the learned potential PET-OMat, search for a special quasirandom structure, and its relaxation to start DFT from (60 atoms): 27 s on 4 vCPUs (AMD EPYC).", "Together these used 74 vCPU-hours.", "Of these, the runs added for a random alloy's supercell used 74 vCPU-hours.", "Its runs, timed or not, include those on its pure end members."]}}